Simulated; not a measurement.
{"formula": "Y2Nb2Ge2C", "space_group": "I4/mmm", "property": "electric field gradients and quadrupole couplings", "method": {"name": "r²SCAN", "program": "dft", "known_error": "In our tests on 74 crystals, none a known magnet or with a U, 83 quadrupole couplings lay typically 10% from the measured ones, but small ones can be far off, and in four salts with nearly degenerate d orbitals Fe's Mössbauer splittings were mostly 1.6 to 3 times too large."}, "notes": ["The gradients are for atoms at rest. Vzz is the tensor's principal value of largest size. A coupling is the size of eQVzz/h, for the isotope's tabulated quadrupole moment Q (Stone, IAEA, INDC(NDS)-0833, 2021).", "The gradients are those of the magnetic state, whose order, uneven filling of the orbitals or slight distortion can give a site a gradient or an asymmetry that the structure's symmetry forbids. Where it makes a site's atoms differ, the largest is given. An NQR line leaves out the hyperfine field of that order, which would split it."], "caution": "Some of these results are doubtful; see the notes after them.", "values": {"sites": {"Y": {"Vzz_1e21_V_per_m2": -8.11, "asymmetry": 0.0}, "Nb": {"Vzz_1e21_V_per_m2": -24.6, "asymmetry": 0.18, "Vzz_axis": "at right angles to c (towards a neighbouring C)", "isotope": "93Nb", "quadrupole_coupling_size_MHz": 190, "highest_NQR_line_MHz": 31.7}, "Ge": {"Vzz_1e21_V_per_m2": -3.32, "asymmetry": 0.0, "isotope": "73Ge", "quadrupole_coupling_size_MHz": 15.8, "highest_NQR_line_MHz": 2.63}, "C": {"Vzz_1e21_V_per_m2": 1.98, "asymmetry": 0.0}}}, "structure": {"cell": {"a": 4.249, "c": 15.085}, "sites": [["Y", "4e", 0, 0, 0.1662], ["Nb", "4c", 0, 0.5, 0], ["Ge", "4e", 0, 0, 0.3715], ["C", "2a", 0, 0, 0]], "relaxed_in": "r²SCAN", "starting_structure": "a calculated one from the Alexandria database"}, "ground_state": {"method": "r²SCAN", "program": "dft", "energy_above_hull_meV_per_atom": 109, "magnetic_order": "ferromagnetic", "kind_of_order_is_decided_in_this_method": false}, "notes_on_the_results": {"notes": ["By Löwdin's projections, Nb's d orbitals hold 4.17 electrons, and dxy + dx²−y² − (dxz + dyz)/2 − dz² is −0.03, with z along the axis of Vzz. These counts move charge from anions to cations, so they compare only between sites with like neighbours, and to about 0.03 electron. A positive imbalance makes Vzz more positive, but uneven p orbitals, which aren't counted, often outweigh it.", "At Y, Ge and C, a coarser mesh of k-points may change the gradient by up to a quarter, or by 0.04 × 10²¹ V/m² where it is small.", "The remaining notes are on the crystal's structure and ground state.", "The magnetic order is undecided, since a rougher run with opposed spins, which are slight within the atomic spheres, ended near or below parallel spins and wasn't followed up. DFT often gives a metal weak moments that the real one lacks, so this one's may not be real."]}, "run_times": {"this_property": ["r²SCAN single point with electric field gradients, 2 runs (7 atoms, spin-polarised): 28 s (1,728 k-points) and 53 s (3,087 k-points) on 16 vCPUs (Intel Xeon).", "r²SCAN single point (7 atoms, 800 k-points, spin-polarised): 1.7 min on 4 vCPUs (Intel Xeon).", "Together these used 29 vCPU-minutes."]}}